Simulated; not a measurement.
{"formula": "Ba2MgPt3Sb4", "space_group": "P-4m2", "property": "plasma frequency and Fermi velocity", "method": {"name": "r²SCAN+rVV10", "program": "The DFT code and BoltzTraP2 26.3.1", "known_error": "In our tests on 28 metals, its plasma frequencies missed the measured ones by 13% in the median and were mostly too high, most of all in the magnets Fe and FeSn, at 1.7 and 2.6 times the measured."}, "notes": ["BoltzTraP2 interpolated the bands from 228 irreducible k-points. The sums over the Fermi surface are at 300 K, without spin–orbit coupling. The plasma frequency is Drude's, unscreened. All electrons are taken to have one mean free path λ, which isn't calculated. Correlations that make electrons heavier are left out."], "values": {"plasma_frequency_eV": 3.6, "rms_fermi_velocity_1e5_m_per_s": 6.43, "resistivity_times_mean_free_path_1e-16_ohm_m2": 26.0, "lowest_plasma_frequency_eV": 2.19, "highest_plasma_frequency_eV": 4.12, "resistivity_times_mean_free_path_along_best_axis_1e-16_ohm_m2": 20.4, "resistivity_times_mean_free_path_along_worst_axis_1e-16_ohm_m2": 58.4}, "structure": {"cell": {"a": 4.725, "c": 11.087}, "sites": [["Ba", "2g", 0, 0.5, 0.2549], ["Mg", "1a", 0, 0, 0], ["Pt", "1b", 0.5, 0.5, 0], ["Pt", "2g", 0, 0.5, 0.6166], ["Sb", "1c", 0.5, 0.5, 0.5], ["Sb", "1d", 0, 0, 0.5], ["Sb", "2g", 0, 0.5, 0.8611]], "relaxed_in": "r²SCAN+rVV10", "starting_structure": "a calculated one from the Alexandria database"}, "ground_state": {"method": "r²SCAN+rVV10", "program": "dft", "energy_above_hull_meV_per_atom": 32, "magnetic_order": "none"}, "notes_on_the_results": {"notes": ["The plasma frequency is 4.12 eV in the ab plane and 2.19 along c, with a root mean square of 3.60. On their own k-mesh, these sums have 0.30 states per eV and atom at the Fermi level.", "The resistivity times λ is 20.4 × 10⁻¹⁶ Ω m² in the ab plane and 58.4 along c, with a harmonic mean of 26.0."]}, "run_times": {"this_property": ["r²SCAN+rVV10 single point with band energies, 5 runs (10 atoms, 196 k-points): from 10 s (bands at 40 k-points) to 40 s (bands at 320 k-points) on 16 vCPUs (AMD EPYC), summing to 2.1 min.", "BoltzTraP2, band interpolation and Boltzmann transport, 3 runs (10 atoms, 5 bands): from 4 s (40 irreducible k-points) to 5 s (228 irreducible k-points) on 4 vCPUs (AMD EPYC), summing to 13 s.", "Together these used 34 vCPU-minutes."]}}